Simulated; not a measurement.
{"formula": "C3H8N2O", "space_group": "P2_1/c", "property": "spin–orbit splittings at the band edges", "method": {"name": "r²SCAN with spin–orbit coupling", "program": "dft", "known_error": "In our tests on 11 semiconductors with no atom heavier than tellurium, r²SCAN's split-off energies were typically 5% under the measured ones (in Carrier and Wei, arXiv:cond-mat/0403409), while its gaps are usually too narrow, and its spin splittings have had only one test against measurement (Sakano et al., arXiv:1205.3005)."}, "notes": ["The bands, and so the gap, were made self-consistent with spin–orbit coupling, with no atom moved.", "The crystal has an inversion, which with time reversal keeps every level twofold, so no band's spins are split.", "Coordinates of k are in the reciprocal axes of the conventional cell.", "The remaining notes are on the crystal's structure and ground state.", "In a crystal of molecules, the gap in r²SCAN+rVV10 was typically 35 to 45% narrower than by G₀W₀ in our tests."], "values": {"r²SCAN_gap_without_the_coupling_eV": 5.52, "r²SCAN_gap_with_the_coupling_eV": 5.52, "valence_top_at": "near k = (0.17, 0.33, −0.17)", "conduction_bottom_at": "Γ", "valence_spin_splitting_meV": 0, "valence_spin_splitting_coefficient_α_eV_Å": 0, "conduction_spin_splitting_meV": 0, "conduction_spin_splitting_coefficient_α_eV_Å": 0}, "structure": {"cell": {"a": 7.984, "b": 6.901, "c": 8.957, "beta": 112.53}, "sites": [["C", "4e", 0.113, 0.0168, 0.3227], ["C", "4e", 0.2257, 0.6576, 0.908], ["C", "4e", 0.319, 0.2075, 0.8566], ["H", "4e", -0.0066, 0.5295, 0.7195], ["H", "4e", 0.0652, 0.0957, 0.4045], ["H", "4e", 0.1497, 0.7501, 0.9588], ["H", "4e", 0.2646, 0.7453, 0.8249], ["H", "4e", 0.2164, 0.1319, 0.1521], ["H", "4e", 0.3491, 0.6114, 1.0071], ["H", "4e", 0.4144, 0.1395, 0.6824], ["H", "4e", 0.5055, 0.004, 0.8637], ["O", "4e", 0.327, 0.1763, -0.0026], ["N", "4e", 0.2129, 0.1511, 0.2631], ["N", "4e", 0.4123, 0.0985, 0.7902]], "relaxed_in": "r²SCAN+rVV10", "starting_structure": "a measured one from the Crystallography Open Database"}, "ground_state": {"method": "r²SCAN+rVV10", "program": "dft", "energy_above_hull_meV_per_atom": 60, "magnetic_order": "none"}, "notes_on_the_results": {"notes": ["Without the coupling, neither edge is a threefold level that lies clear of the other bands, so no split-off energy is given.", "The remaining notes are on the crystal's structure and ground state.", "Its volume ends 10% smaller than in the measured structure from which it began. The calculation leaves out thermal and zero-point expansion."]}, "run_times": {"this_property": ["r²SCAN single point, 2 runs (56 atoms): 5 s (24 k-points) and 18 s (90 k-points) on 16 vCPUs (Intel Xeon).", "r²SCAN single point with band energies, 2 runs (56 atoms, 24 k-points): 13 s (bands at 32 k-points) and 37 s (bands at 76 k-points) on 16 vCPUs (Intel Xeon).", "r²SCAN+SOC single point with band energies (56 atoms, 24 k-points, with a search for the band edges over many further k-points): 33 s on 16 vCPUs (Intel Xeon).", "Together these used 28 vCPU-minutes."]}}